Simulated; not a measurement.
{"formula": "Li23Sr6", "space_group": "Fm-3m", "property": "surface energy and work function", "of": {"face": "(1 1 0)", "terminations": ["Li11Sr2, with 2 Li at 1.53 Å beneath it as cut", "2 Li, with 2 Sr at 0.64 Å beneath it as cut"]}, "method": {"name": "r²SCAN on a slab", "program": "dft", "known_error": "In our r²SCAN tests, work functions were 0.2 eV too low on average and up to 0.7 (37 faces of 16 crystals), and five elements' mean surface energies within 21% of measurement; compounds' are untested."}, "notes": ["The surface stress is rough: in our test on one face of a metal, it went from 0.8 to 1.9 N/m with the mesh and the thickness.", "The cut breaks 17.8 Li–Li (3.06 to 3.27 Å), 12.7 Li–Sr (3.64 to 3.79 Å) and 3.8 Sr–Sr (4.35 Å) bonds per nm², for the two new faces together.", "The slab's two sides differ, so its energy and stress are their means, and any pair of numbers is in the order of the terminations.", "The slab is bare and stoichiometric. A learned potential (PET-OMat) chose its cut and starting positions, from which r²SCAN relaxed it, with its middle held. A reconstruction may have been missed, and no other thickness was tried."], "structure": {"cell": {"a": 14.932}, "sites": [["Li", "4a", 0, 0, 0], ["Li", "24d", 0, 0.25, 0.25], ["Li", "32f", 0.1213, 0.1213, 0.1213], ["Li", "32f", 0.3226, 0.3226, 0.3226], ["Sr", "24e", 0.2941, 0, 0]], "relaxed_in": "r²SCAN", "starting_structure": "a measured one from the Crystallography Open Database", "slab": {"atoms": 58, "thickness_A": 10.6, "surface_cell": {"a": 10.56, "b": 14.93, "gamma": 90.0}}}, "values": {"mean_surface_energy_J_per_m2": 0.46, "work_function_eV": [3.0, 2.87], "mean_tensile_surface_stress_averaged_over_directions_N_per_m": 0.1, "outer_atoms_move_out_from_slab_middle_A": [{"Li": {"least": -0.2, "greatest": 0.04}, "Sr": -0.05}, {"Li": 0.03}]}, "ground_state": {"method": "r²SCAN", "program": "dft", "energy_above_hull_meV_per_atom": 0, "magnetic_order": "none"}, "notes_on_the_results": {"notes": ["Another cut of this face gives 0.46 J/m², as the mean of its two sides.", "Another cut of this face gives 0.51 J/m²."]}, "run_times": {"this_property": ["The learned potential PET-OMat, first guess at the structure, which DFT may not use (29 atoms): 8 s on 4 vCPUs (Intel Xeon).", "The learned potential PET-OMat, screening and relaxations of candidate slabs, 4 runs: from 53 s (at most 112 atoms, 1 face) to 3.8 min (at most 200 atoms, 4 faces) on 16 vCPUs (AMD EPYC), summing to 8.2 min.", "r²SCAN relaxation in a fixed cell, 7 runs (58 atoms, cell with vacuum): from 27 s to 64 s (both of those: 16 k-points, 4 steps) on 16 vCPUs, summing to 5.2 min.", "r²SCAN single point, 10 runs: from 25 s (58 atoms, 36 k-points, cell with vacuum) to 84 s (29 atoms, 312 k-points) on 16 vCPUs, summing to 8.1 min.", "Together these used 5.7 vCPU-hours.", "These runs were for 7 cuts of its faces together."]}}